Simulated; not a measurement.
{"formula": "In4GeS4", "space_group": "Pa-3", "property": "orbital make-up of the electronic states", "method": {"name": "r²SCAN, with Löwdin's projections of the states", "program": "our DFT code", "known_error": "In our tests on 61 crystals, our DFT code and VASP agreed within 0.05 eV on a centre and 1 point on a share nine times in ten, but another choice of orbitals often changes a share by 10 to 60% of itself, and typically moves a centre by 0.1 eV, or by 0.3 for an early metal's d and 0.7 for a metal's p."}, "notes": ["Our DFT code projects the states on free atoms' orbitals, made orthogonal by Löwdin's method, and our own script averages over energy, so counts and shares are approximate.", "A shell's centre is the mean energy of the middle 80% of its filled states, over all its element's atoms, and its marks are the means around their 10% and 90% points. Its count includes its share of the bonds, so a formally empty shell has one too.", "Energies are from the valence-band top, and states are counted down to −17 eV. A shell may have gaps between its marks, so its centre is a mean and needn't be a level. Weight in a distant band can pull a mark far out, and the centre too.", "The shares of the highest filled and the lowest empty state are means over any states that are degenerate with them. Those within 0.3 eV can differ, since a flatter band nearby can outweigh that state.", "The rest of the states lies in shells that aren't named, such as most elements' outer s, or in no orbital, as between the atoms.", "These states are calculated without spin–orbit coupling, which would split In 5p.", "The remaining notes are on the crystal's structure and ground state.", "The gap in r²SCAN is typically 20 to 30% too narrow, by our tests."], "structure": {"cell": {"a": 12.304}, "sites": [["In", "8c", 0.2237, 0.2237, 0.2237], ["In", "24d", 0.0355, 0.5603, 0.7256], ["Ge", "8c", 0.1009, 0.1009, 0.1009], ["S", "8c", 0.4234, 0.4234, 0.4234], ["S", "24d", 0.0771, 0.7464, 0.1691]], "relaxed_in": "r²SCAN", "starting_structure": "a measured one from the Crystallography Open Database"}, "values": {"filled_shells": {"In 5s": {"electrons_per_atom": 1.0, "centre_eV": -5.13, "lower_mark_eV": -10.8, "upper_mark_eV": -1.7}, "In 5p": {"electrons_per_atom": 1.5, "centre_eV": null, "lower_mark_eV": null, "upper_mark_eV": -0.8}, "Ge 4s": {"electrons_per_atom": 1.3, "centre_eV": -7.7, "lower_mark_eV": -8.7, "upper_mark_eV": -4.0}, "Ge 4p": {"electrons_per_atom": 3.0, "centre_eV": -1.53, "lower_mark_eV": -4.9, "upper_mark_eV": -0.4}, "S 3p": {"electrons_per_atom": 4.6, "centre_eV": -2.23, "lower_mark_eV": -4.9, "upper_mark_eV": -0.6}}, "shares_within_0.3_eV_of_the_valence_band_top_percent": {"S 3p": 66, "Ge 4p": 19, "In 5p": 9, "In 5s": 4, "the rest": 3}, "shares_within_0.3_eV_of_the_conduction_band_bottom_percent": {"In 5s": 48, "S 3p": 22, "Ge 4s": 14, "In 5p": 4, "Ge 4p": 1, "the rest": 12}, "shares_of_the_highest_filled_state_percent": {"S 3p": 67, "Ge 4p": 19, "In 5p": 8, "In 5s": 4, "the rest": 2}, "shares_of_the_lowest_empty_state_percent": {"In 5s": 53, "S 3p": 18, "Ge 4s": 14, "In 5p": 2, "the rest": 13}}, "ground_state": {"method": "r²SCAN", "program": "our DFT code", "energy_above_hull_meV_per_atom": 0, "magnetic_order": "none"}, "notes_on_the_results": {"notes": ["Part of In 5p lies far down, among the s bands, which pull its lower mark down to −12.2 eV, and can pull its centre too, which comes out at −4.46 eV, so neither is given as a value."]}, "run_times": {"this_property": ["Our DFT code, r²SCAN single point with density of states (72 atoms, 3×3×3 k-mesh, 5×5×5 k-mesh for the density of states): 3.0 min on 16 vCPUs (AMD EPYC)."]}}